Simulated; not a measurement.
{"formula": "Sc16O15", "space_group": "R-3m", "property": "relaxed structure and formation energy", "method": {"name": "r²SCAN", "program": "dft", "known_error": "On oxides and halides in our tests, it missed measured formation enthalpies by 0.07 eV per atom and volumes by 1% on average. Its competing phases and elements may have used any of our builds. Put on one zero, their energies agreed within 0.13 meV per atom in nine of ten, but about one magnetic run in fifty ended in another state."}, "notes": ["A learned potential took the relaxation's first steps, and DFT finished it. No distortion of lower symmetry was looked for, except any that an order of spins or orbitals brings, so the crystal may be unstable against one.", "The hull is built from a list of measured and predicted phases of these elements, in the same method. Most of those were relaxed by a learned potential and then loosely by DFT, which in a few left the potential's cell as it was.", "In our tests the cohesive energies of 22 transition metals missed by 0.4 eV per atom on average, and a compound carries its elements' errors in proportion.", "The states at the Fermi level are averaged over about 0.1 eV.", "A label such as Sc1 counts that element's sites, in the structure's order.", "The formation energy is relative to hcp Sc (ferromagnetic in r²SCAN, unlike the real metal; the moments lower that metal by about 40 meV per Sc atom) and O₂ molecules.", "Our list of phases has no other structure of this formula, so none was compared.", "The relaxed crystal is itself among the listed phases, one from the Materials Project."], "structure": {"cell": {"a": 6.297, "c": 30.786}, "sites": [["Sc", "6c", 0, 0, 0.1256], ["Sc", "6c", 0, 0, 0.3765], ["Sc", "18h", 0.1659, 0.8341, 0.2091], ["Sc", "18h", 0.167, 0.833, 0.9581], ["O", "3a", 0, 0, 0], ["O", "6c", 0, 0, 0.2506], ["O", "9d", 0.5, 0, 0.5], ["O", "9e", 0.5, 0, 0], ["O", "18h", 0.1632, 0.8368, 0.0827]], "relaxed_in": "r²SCAN", "before_relaxation": {"source": "a calculated one from the Materials Project", "space_group": "R-3m", "cell": {"a": 6.339, "c": 31.128}, "sites": [["Sc", "6c", 0, 0, 0.1252], ["Sc", "6c", 0, 0, 0.3754], ["Sc", "18h", 0.1651, 0.8349, 0.2086], ["Sc", "18h", 0.1664, 0.8336, 0.958], ["O", "3a", 0, 0, 0], ["O", "6c", 0, 0, 0.2504], ["O", "9d", 0.5, 0, 0.5], ["O", "9e", 0.5, 0, 0], ["O", "18h", 0.166, 0.834, 0.083]]}}, "values": {"formation_energy_eV_per_atom": -3.024, "energy_above_hull_meV_per_atom": 86, "cohesive_energy_eV_per_atom": 6.48, "band_gap_eV": 0.0, "states_at_fermi_level_per_eV_per_atom": 0.48, "unenhanced_sommerfeld_coefficient_mJ_per_K2_per_mol_of_atoms": 1.12, "density_g_per_cm3": 4.52, "volume_Å3_per_atom": 11.37, "magnetic_order": "none", "dimensions_of_bonding": 3, "is_polar": false, "nearest_neighbours_Å": {"Sc–O": 2.2}, "neighbours": {"Sc1, Sc2 and Sc4": "6 O at 2.20 to 2.25 Å [ScO₆ octahedron]", "Sc3": "5 O (1 at 2.22 and 4 at 2.24 Å) and 12 Sc at 3.09 to 3.19 Å", "O1, O2, O3, O4 and O5": "6 Sc at 2.20 to 2.25 Å"}, "lowest_mixture_of_other_formulas": [{"formula": "Sc2O3", "space_group": "Ia-3", "share_of_atoms": 0.806, "formation_energy_eV_per_atom": -3.857, "structure_is_from": "the Materials Project"}, {"formula": "Sc", "share_of_atoms": 0.194}], "energy_above_that_mixture_meV_per_atom": 86}, "notes_on_the_results": {"notes": ["Through their 6 O, Sc1, Sc2 and Sc4 each share edges with 12 Sc, and corners with 6 Sc (Sc–O–Sc 177 to 180°). Through its 5 O, Sc3 shares edges with 8 Sc, and corners with 9 Sc (Sc–O–Sc 90 to 180°).", "No lower state came from starting with parallel or opposed spins."]}, "run_times": {"relaxation_and_ground_state": ["The learned potential PET-MAD, first guess at the structure, which DFT may not use (31 atoms): 15 s on 4 vCPUs (AMD EPYC).", "r²SCAN single point, 9 runs (31 atoms): from 9 s (64 k-points, light settings) to 63 s (64 k-points, spin-polarised, light settings) on 4 vCPUs, summing to 4.3 min.", "r²SCAN single point, 4 runs: from 3 s (31 atoms, 784 k-points) to 4 s (31 atoms, 64 k-points, spin-polarised, light settings) on one H100 GPU, summing to 15 s.", "r²SCAN relaxation (31 atoms, 108 k-points, 7 steps): 15 s on 16 vCPUs (Intel Xeon).", "r²SCAN single point with band energies (31 atoms, 196 k-points, bands at 88 k-points): 3 s on one H100 GPU.", "Together these used 22 vCPU-minutes and 18 s of an H100."]}}